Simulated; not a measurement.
{"subject": "A step of wet etching: the Si–O bond of Si(OH)₂F–OSi(OH)₃, attacked in water by F⁻, with 2 further water molecules", "context": "The cluster is a free molecule that stands for one site of SiO₂, with no lattice to hold it. The etchant is met in ammonium fluoride and buffered HF. Clusters and etchants are crossed systematically, so this needn't be a workable etch, and one step's rate isn't a film's etch rate.", "cluster_smiles": "O[Si](O)(O)[O:2][Si:1](O)(O)F", "etchant_smiles": "[F-:3]", "numbered_atoms": "1 is the centre, 2 leaves it, and 3 or an atom like it attacks. Protons on N, O, S and halogens are free to move, so the names are of the starting forms.", "total_charge": -1, "method": {"search": "A learned potential (OrbMol-v2), with a correction for the solvent that we fitted to DFT, searched at random for the complexes, intermediates and saddles, with protons passing directly or by way of the other molecules. It kept only paths on which the named etchant breaks the named bond, though a water may bind the centre too, and which leave the cluster's other bonds whole. So an attack by another of the molecules, on another bond or on a capping group may be faster. Most of that search ran on a quicker network that we taught to copy the potential, which then refined the lowest. All structures are closed shells, so no path by way of radicals, or of the solid's own electrons and holes, was searched.", "structures_and_vibrations": "B3LYP-D4 in PySCF, in a C-PCM continuum of water with SMD's radii (but at least 2 Å for metals), then converged the lowest candidates, followed each saddle downhill to both its ends by relaxations in short steps, and gave the vibrations, by differences of its forces. Its basis is def2-SVP on H to F, and def2-TZVP on heavier atoms without the main groups' f functions, with diffuse functions on N, chalcogens and halogens. Every structure, vibration and energy here is from DFT or beyond. ", "energies": "Final energies are single points by PySCF, in the def2-TZVPD basis with density fitting, in SMD's continuum of water at 25 °C, with SMD18's radii for Br and I and at least 2 Å for each metal. Elements past Kr have def2's scalar-relativistic core potentials, and there is no other relativity, no spin–orbit coupling and no counterpoise correction. The second continuum is C-PCM, with 1.2 times the van der Waals radii (1.32 Å for H, and at least 2.4 Å for metals) and no surface tensions. The values in a vacuum are on the same structures. There most ions with two or more negative charges don't bind their last electrons, which only the basis holds in. CCSD(T) is a composite estimate of its basis limit in a vacuum, with ωB97M-V's solvation energy added: Hartree–Fock in quadruple zeta, MP2's correlation extrapolated from triple and quadruple zeta (both by PySCF), and Psi4's DLPNO-CCSD(T) less its local MP2 in triple zeta, with its normal cut-offs, but for a tight one on pairs and looser ones on triples. The bases are jun-cc-pV(n+d)Z for H, B to F and Al to Cl, cc-pwCVnZ for the d block, and aug-cc-pwCVnZ less its highest diffuse shell for the heavier p block, with core potentials from Cu on. The d block's outer cores and the heavier p block's d shells are correlated, and other cores are frozen. On 14 small reactions of ours, the local approximation was 0.014 eV (0.6% of their mean size) from canonical CCSD(T) on average, and at most 0.04 eV (3%), and bound every complex a little too weakly.", "charges_and_bond_orders": "Charges, Wiberg's bond orders (both in intrinsic atomic orbitals) and frontier levels are ωB97M-V's in SMD. Atoms are numbered by their lines in that point's own structure, and angles are in degrees.", "free_energies": "A free energy adds to each method's energy the zero-point and thermal terms of a rigid rotor and harmonic oscillator, with Grimme's free-rotor entropy for soft modes, at 1 mol/L. Each state is the lowest arrangement that was found for it, with no symmetry number or entropy of conformers, so values are for one bond. Changes of conformer and of hydrogen bonds, the moves of protons away from an intermediate's centre or within the reactants' and products' complexes, and a metal's uptake of water are all taken to be fast.", "barriers_and_rates": "The barrier is the largest rise in free energy along the path, from the separate reactants, their complex, or any intermediate that is reached before that rise's top. B3LYP-D4, with estimated thermal terms, judges which minima off the path are so reached. But where such a minimum seemed deep enough to raise the barrier, and its way in lay within about 30 kJ/mol of that top, ωB97M-V at 25 °C settles it for all methods. Every method's barrier is along the path that is lowest by ωB97M-V, which needn't be its own lowest. Rates are Eyring's, with no tunnelling or recrossing. The continuum is that of pure water at 25 °C at every temperature, which is a rough stand-in for a hot or concentrated bath, and its own entropy is counted in the energy. Bringing molecules together costs a gas's entropy here, so a barrier from the separate reactants probably grows too fast with temperature, by roughly 15 kJ/mol in 100 K, and these rates give no reliable activation energy."}, "known_errors": "These calculations missed their check against measurements, in every method. On 31 measured rates of molecules in water, ωB97M-V's barriers are 13 kJ/mol (17%) off on average, which is over a hundredfold in rate. It orders 49 of 53 clearly different pairs of molecules' rates rightly, but its differences are about as far off as the measured ones are large. Against 19 etch rates of Si, Ge and their compounds, each taken as one site's barrier, it's 27 kJ/mol (30%) off, and orders only 16 of 21 clear pairs rightly, so it doesn't predict selectivities. Its 22 activation energies are 30 kJ/mol (51%) too low on average. No molecule tested an oxidation, fluoride's attack on Si, or any bond of Si or Ge but Si–O, and nothing tested HfO₂, ZrO₂, a low-k film or any III–V compound but AlN. For Si–O bonds, ωB97M-V's barriers are 13 kJ/mol (19%) too high on average for four methylsiloxanes with H₃O⁺ and OH⁻, but 30 (30%) too low against six etch rates of silica. In our own tests, three new searches in place of the one, with an earlier and less thorough way of following them up, moved 102 barriers by 4 kJ/mol (6%) on average, 13 of them by over 10, and by at most 26. Converging and vibrating the structures again in a triple-zeta basis on every atom moved 21 smaller cases' barriers by 1.2 kJ/mol (1.4%) on average, and by at most 4. The forces leave out the grid's response. Adding it, on a finer grid, moved 34 structures' free energies by 0.3 kJ/mol on average (0.4% of a typical barrier), and by at most 3.", "separate_reactants": {"about": "The zero of every level is the cluster alone at 1 mol/L, and the etchant together with its waters at 1 mol/L, each in the continuum.", "cluster": {"centre": "Si6", "centre's_charge": 2.04, "centre's_neighbours": [{"atoms": "Si6–O5", "group": "O(Si), which leaves", "length_ang": 1.609, "bond_order": 0.73, "charge": -1.03, "hydrogen_bonds_accepted": 0}, {"atoms": "Si6–O7", "group": "OH", "length_ang": 1.621, "bond_order": 0.78, "charge": -0.91, "hydrogen_bonds_accepted": 0, "angle_from_the_leaving_atom": 114}, {"atoms": "Si6–O8", "group": "OH", "length_ang": 1.618, "bond_order": 0.78, "charge": -0.91, "hydrogen_bonds_accepted": 0, "angle_from_the_leaving_atom": 109}, {"atoms": "Si6–F9", "group": "F", "length_ang": 1.608, "bond_order": 0.63, "charge": -0.58, "hydrogen_bonds_accepted": 0, "angle_from_the_leaving_atom": 106}], "highest_filled_eV": -11.588, "lowest_empty_eV": 0.46, "imaginary_modes_counted_as_real_per_cm": ["20i"]}, "etchant_with_its_waters": {"molecules": "F⁻ + 2 H₂O", "highest_filled_eV": -10.877, "imaginary_modes_counted_as_real_per_cm": ["32i"]}}, "mechanism": "associative: the centre takes a new group, and the bond breaks afterwards", "lowest_path_found": [{"point": "the reactants' complex", "molecules": "Si₂H₅O₆F + F⁻ + 2 H₂O", "free_energy_at_25_C_kJ_per_mol": {"ωB97M-V": -20.6, "PBE0-D3(BJ)": -28.5, "r²SCAN-D4": -33.2, "LC-ωPBE-D3(BJ)": -16.2, "CCSD(T)": -17.9, "ωB97M-V in C-PCM": -27.9}, "energy_without_thermal_terms_by_ωB97M-V_kJ_per_mol": -97.6, "centre": "Si6", "centre's_charge": 2.0, "centre's_neighbours": [{"atoms": "Si6–O5", "group": "O(Si), which leaves", "length_ang": 1.62, "bond_order": 0.72, "charge": -1.03, "hydrogen_bonds_accepted": 0}, {"atoms": "Si6–O7", "group": "OH", "length_ang": 1.624, "bond_order": 0.78, "charge": -0.94, "hydrogen_bonds_accepted": 0, "angle_from_the_leaving_atom": 111}, {"atoms": "Si6–O8", "group": "OH", "length_ang": 1.615, "bond_order": 0.8, "charge": -0.96, "hydrogen_bonds_accepted": 0, "angle_from_the_leaving_atom": 112}, {"atoms": "Si6–F9", "group": "F", "length_ang": 1.608, "bond_order": 0.62, "charge": -0.59, "hydrogen_bonds_accepted": 0, "angle_from_the_leaving_atom": 108}]}, {"point": "saddle 1", "what": "Between the two ends of its descents, Si6–F10 forms.", "unstable_mode_per_cm": "185i", "that_mode_mostly_changes": ["Si6–F10"], "free_energy_at_25_C_kJ_per_mol": {"ωB97M-V": -5.4, "PBE0-D3(BJ)": -2.7, "r²SCAN-D4": -12.5, "LC-ωPBE-D3(BJ)": 3.2, "CCSD(T)": -1.4, "ωB97M-V in C-PCM": -7.5}, "energy_without_thermal_terms_by_ωB97M-V_kJ_per_mol": -81.7, "centre": "Si6", "centre's_charge": 1.98, "centre's_neighbours": [{"atoms": "Si6–O5", "group": "O(Si), which leaves", "length_ang": 1.621, "bond_order": 0.71, "charge": -1.02, "hydrogen_bonds_accepted": 0}, {"atoms": "Si6–O7", "group": "OH", "length_ang": 1.642, "bond_order": 0.75, "charge": -0.92, "hydrogen_bonds_accepted": 0, "angle_from_the_leaving_atom": 117}, {"atoms": "Si6–O8", "group": "OH", "length_ang": 1.642, "bond_order": 0.75, "charge": -0.91, "hydrogen_bonds_accepted": 0, "angle_from_the_leaving_atom": 117}, {"atoms": "Si6–F9", "group": "F", "length_ang": 1.64, "bond_order": 0.56, "charge": -0.62, "hydrogen_bonds_accepted": 0, "angle_from_the_leaving_atom": 100}, {"atoms": "Si6–F10", "group": "F", "length_ang": 2.266, "bond_order": 0.19, "charge": -0.66, "hydrogen_bonds_accepted": 2, "angle_from_the_leaving_atom": 86}]}, {"point": "intermediate 1", "what": "an adduct", "molecules": "Si₂H₅O₆F₂⁻ + 2 H₂O", "free_energy_at_25_C_kJ_per_mol": {"ωB97M-V": -27.0, "PBE0-D3(BJ)": -21.1, "r²SCAN-D4": -30.9, "LC-ωPBE-D3(BJ)": -17.3, "CCSD(T)": -25.1, "ωB97M-V in C-PCM": -31.9}, "energy_without_thermal_terms_by_ωB97M-V_kJ_per_mol": -107.7, "centre": "Si6", "centre's_charge": 1.95, "centre's_neighbours": [{"atoms": "Si6–O5", "group": "O(Si), which leaves", "length_ang": 1.668, "bond_order": 0.66, "charge": -1.03, "hydrogen_bonds_accepted": 0}, {"atoms": "Si6–O7", "group": "OH", "length_ang": 1.687, "bond_order": 0.68, "charge": -0.89, "hydrogen_bonds_accepted": 1, "angle_from_the_leaving_atom": 117}, {"atoms": "Si6–O8", "group": "OH", "length_ang": 1.686, "bond_order": 0.68, "charge": -0.89, "hydrogen_bonds_accepted": 1, "angle_from_the_leaving_atom": 118}, {"atoms": "Si6–F9", "group": "F", "length_ang": 1.721, "bond_order": 0.49, "charge": -0.66, "hydrogen_bonds_accepted": 0, "angle_from_the_leaving_atom": 91}, {"atoms": "Si6–F10", "group": "F", "length_ang": 1.709, "bond_order": 0.48, "charge": -0.65, "hydrogen_bonds_accepted": 0, "angle_from_the_leaving_atom": 93}]}, {"point": "saddle 2", "what": "Between the two ends of its descents, Si6–O5 breaks.", "unstable_mode_per_cm": "129i", "that_mode_mostly_changes": ["O5–Si6"], "free_energy_at_25_C_kJ_per_mol": {"ωB97M-V": 36.0, "PBE0-D3(BJ)": 36.1, "r²SCAN-D4": 27.0, "LC-ωPBE-D3(BJ)": 47.9, "CCSD(T)": 36.4, "ωB97M-V in C-PCM": 29.6}, "energy_without_thermal_terms_by_ωB97M-V_kJ_per_mol": -35.3, "centre": "Si6", "centre's_charge": 2.02, "centre's_neighbours": [{"atoms": "Si6–O5", "group": "O(Si), which leaves", "length_ang": 2.51, "bond_order": 0.14, "charge": -1.07, "hydrogen_bonds_accepted": 1}, {"atoms": "Si6–O7", "group": "OH", "length_ang": 1.614, "bond_order": 0.8, "charge": -0.93, "hydrogen_bonds_accepted": 0, "angle_from_the_leaving_atom": 87}, {"atoms": "Si6–O8", "group": "OH", "length_ang": 1.628, "bond_order": 0.77, "charge": -0.93, "hydrogen_bonds_accepted": 0, "angle_from_the_leaving_atom": 73}, {"atoms": "Si6–F9", "group": "F", "length_ang": 1.623, "bond_order": 0.59, "charge": -0.61, "hydrogen_bonds_accepted": 0, "angle_from_the_leaving_atom": 172}, {"atoms": "Si6–F10", "group": "F", "length_ang": 1.61, "bond_order": 0.61, "charge": -0.58, "hydrogen_bonds_accepted": 0, "angle_from_the_leaving_atom": 80}]}, {"point": "the products' complex", "molecules": "SiH₃O₃F₂⁻ + SiH₄O₄ + H₂O", "free_energy_at_25_C_kJ_per_mol": {"ωB97M-V": -19.3, "PBE0-D3(BJ)": -16.4, "r²SCAN-D4": -24.4, "LC-ωPBE-D3(BJ)": -10.3, "CCSD(T)": -18.5, "ωB97M-V in C-PCM": -22.4}, "energy_without_thermal_terms_by_ωB97M-V_kJ_per_mol": -98.9, "centre": "Si6", "centre's_charge": 1.96, "centre's_neighbours": [{"atoms": "Si6–O5", "group": "OH(Si), which leaves", "length_ang": 3.95, "bond_order": 0, "charge": -0.95, "hydrogen_bonds_accepted": 0}, {"atoms": "Si6–O7", "group": "OH", "length_ang": 1.681, "bond_order": 0.67, "charge": -0.88, "hydrogen_bonds_accepted": 1}, {"atoms": "Si6–O8", "group": "OH", "length_ang": 1.67, "bond_order": 0.71, "charge": -0.93, "hydrogen_bonds_accepted": 0}, {"atoms": "Si6–F9", "group": "F", "length_ang": 1.712, "bond_order": 0.49, "charge": -0.66, "hydrogen_bonds_accepted": 0}, {"atoms": "Si6–F10", "group": "F", "length_ang": 1.734, "bond_order": 0.46, "charge": -0.62, "hydrogen_bonds_accepted": 1}, {"atoms": "Si6–O11", "group": "OH", "length_ang": 1.685, "bond_order": 0.67, "charge": -0.88, "hydrogen_bonds_accepted": 1}], "imaginary_modes_counted_as_real_per_cm": ["11i"]}], "barrier": {"at_25_C_kJ_per_mol": {"ωB97M-V": 63.0, "PBE0-D3(BJ)": 64.6, "r²SCAN-D4": 60.1, "LC-ωPBE-D3(BJ)": 65.2, "CCSD(T)": 61.6, "ωB97M-V in C-PCM": 61.4}, "range_over_the_methods_kJ_per_mol": 5.1, "that_range_as_percent_of_ωB97M-V's_barrier": 8, "by_ωB97M-V_it_runs": "from intermediate 1 to saddle 2", "its_parts_by_ωB97M-V_kJ_per_mol": {"energy_in_a_vacuum": 34.4, "the_continuum": 38.0, "zero_point_energy": -5.5, "thermal_enthalpy": 0.0, "minus_T_times_entropy": -3.9}, "the_same_rise_by_the_structures'_B3LYP-D4_kJ_per_mol": 56.4}, "rates": [{"celsius": 25, "barrier_by_ωB97M-V_kJ_per_mol": 63.0, "log10_of_the_rate_per_second_with_1_mol_per_L_of_etchant": {"ωB97M-V": 1.8, "PBE0-D3(BJ)": 1.5, "r²SCAN-D4": 2.3, "LC-ωPBE-D3(BJ)": 1.4, "CCSD(T)": 2.0, "ωB97M-V in C-PCM": 2.0}, "log10_of_the_dilute_rate_constant_from_the_separate_reactants_by_ωB97M-V_L_per_mol_s": 6.5}, {"celsius": 80, "barrier_by_ωB97M-V_kJ_per_mol": 62.5, "log10_of_the_rate_per_second_with_1_mol_per_L_of_etchant": {"ωB97M-V": 3.6, "PBE0-D3(BJ)": 3.4, "r²SCAN-D4": 4.1, "LC-ωPBE-D3(BJ)": 3.3, "CCSD(T)": 3.8, "ωB97M-V in C-PCM": 3.8}}], "net_reaction": {"about": "That bond's reaction with the neutral reagent, between separate molecules in the continuum with no explicit water, each at 1 mol/L but for water, which is pure. Against eight measured equilibria, ωB97M-V's net reactions are 28 kJ/mol (109%) too favourable for the four in which HF replaces a borate's OH, and 6 (47%) off on average for the rest. Against the NBS tables (Wagman et al., J. Phys. Chem. Ref. Data 11, Suppl. 2, 1982), ωB97M-V in SMD hydrates a lone HF 14 kJ/mol (43%) too weakly, and a water 4 kJ/mol (16%) too strongly, which by itself makes the side with HF too high.", "smiles": "F + O[Si](O)(O)O[Si](O)(O)F >> O[Si](O)(F)F + O[Si](O)(O)O", "free_energy_at_25_C_kJ_per_mol": {"ωB97M-V": -26.9, "PBE0-D3(BJ)": -25.4, "r²SCAN-D4": -29.9, "LC-ωPBE-D3(BJ)": -23.7, "CCSD(T)": -26.3, "ωB97M-V in C-PCM": -23.3}, "energy_without_thermal_terms_by_ωB97M-V_kJ_per_mol": -18.4}, "other_saddles_or_held_points": {"about": "These are the structures' own B3LYP-D4 energies, with no thermal terms, above the reactants' complex. None is on the paths above.", "list": [{"between": ["the products' complex", "an adduct"], "is_a_saddle": true, "energy_kJ_per_mol": 98.2, "changing_bonds_ang": ["O–H 1.47", "O–Si 2.27", "O–H 1.05"]}, {"between": ["intermediate 1", "an adduct"], "is_a_saddle": true, "energy_kJ_per_mol": 102.3, "changing_bonds_ang": ["O–H 1.51", "O–H 1.26", "O–H 1.03", "O–H 1.51", "O–H 1.04", "O–H 1.16"]}]}, "starts_in_the_search": 9757, "series": ["Si–OSi(OH)₃, with OH or F on the centre, in which what changes is the number of F groups on the centre", "M(OH)₂F–OM(OH)₃, in which what changes is the element M", "Si(OH)₂F–OSi(OH)₃ with each etchant"], "structures_ang": {"the separate cluster": ["O -1.373 -2.008 1.056", "Si -1.193 -0.834 -0.059", "O -0.459 -1.336 -1.431", "O -2.723 -0.322 -0.278", "O -0.245 0.373 0.488", "Si 1.176 1.127 0.499", "O 1.483 1.993 -0.837", "O 2.341 0.025 0.709", "F 1.125 2.130 1.755", "H -0.593 -2.498 1.358", "H -0.848 -2.066 -1.935", "H -2.898 0.391 -0.910", "H 0.929 2.752 -1.075", "H 3.277 0.275 0.660"], "the reactants' complex": ["O 0.879 1.296 -1.653", "Si 1.103 1.674 -0.080", "O 1.682 3.200 -0.001", "O 2.209 0.763 0.680", "O -0.336 1.554 0.698", "Si -1.555 0.626 1.224", "O -2.472 0.104 -0.011", "O -1.036 -0.531 2.223", "F -2.540 1.558 2.088", "F 1.246 -1.400 1.616", "O 0.625 -2.673 -0.565", "O -0.789 -0.838 -1.895", "H 0.286 0.527 -1.853", "H 1.283 3.877 -0.567", "H 1.891 -0.109 1.070", "H -1.977 -0.287 -0.779", "H -0.118 -0.921 2.037", "H 0.106 -3.449 -0.304", "H 0.872 -2.223 0.291", "H -1.069 -1.162 -2.764", "H -0.290 -1.586 -1.457"], "saddle 1": ["O 1.936 -0.592 1.214", "Si 1.127 -1.495 0.123", "O 1.464 -3.067 0.442", "O 1.623 -1.286 -1.414", "O -0.473 -1.222 0.227", "Si -1.809 -0.362 0.550", "O -2.775 -0.003 -0.729", "O -1.781 0.609 1.873", "F -2.756 -1.540 1.186", "F -0.672 1.396 -0.318", "O 1.471 2.046 0.996", "O 0.443 0.815 -2.594", "H 1.808 0.395 1.200", "H 1.386 -3.372 1.358", "H 1.209 -0.540 -1.927", "H -2.438 0.738 -1.255", "H -1.309 1.444 1.730", "H 1.216 2.467 1.831", "H 0.620 1.909 0.497", "H -0.039 1.102 -1.770", "H -0.251 0.558 -3.219"], "intermediate 1": ["O 2.315 -0.210 0.880", "Si 1.353 -1.187 -0.010", "O 1.739 -2.745 0.363", "O 1.678 -1.074 -1.605", "O -0.220 -0.918 0.308", "Si -1.308 0.337 0.165", "O -2.140 0.478 -1.296", "O -1.449 1.401 1.466", "F -2.574 -0.637 0.806", "F -0.127 1.391 -0.480", "O 1.154 1.760 2.346", "O -0.332 -0.280 -3.248", "H 1.899 0.523 1.405", "H 1.820 -2.966 1.303", "H 0.963 -0.756 -2.216", "H -2.963 -0.031 -1.322", "H -2.089 1.115 2.134", "H 1.205 1.553 3.291", "H 0.194 1.705 2.122", "H -0.081 0.493 -3.777", "H -1.035 0.046 -2.636"], "saddle 2": ["O -2.099 0.014 0.951", "Si -0.504 0.170 1.427", "O -0.160 1.729 1.817", "O -0.463 -0.659 2.862", "O 0.359 -0.425 0.240", "Si -0.367 -2.088 -1.495", "O -1.876 -1.795 -1.002", "O 0.738 -2.826 -0.554", "F -0.635 -3.247 -2.600", "F 0.232 -0.940 -2.451", "O 0.907 3.260 -0.172", "O 2.130 1.002 -1.034", "H -2.807 0.078 1.608", "H 0.176 2.319 1.095", "H 0.328 -0.556 3.411", "H -2.048 -1.131 -0.286", "H 0.981 -2.167 0.135", "H 0.250 3.551 -0.824", "H 1.388 2.507 -0.607", "H 2.017 0.781 -1.970", "H 1.454 0.424 -0.551"], "the products' complex": ["O -1.035 -1.951 0.559", "Si 0.102 -2.310 -0.570", "O 1.604 -2.158 0.044", "O -0.013 -3.894 -0.977", "O -0.130 -1.418 -1.920", "Si -0.544 2.085 -0.143", "O 0.758 1.914 0.907", "O -1.841 3.051 0.273", "F 0.197 3.422 -0.914", "F -1.277 0.716 0.628", "O -0.558 1.213 -1.585", "O 1.839 -0.327 1.979", "H -1.213 -0.992 0.675", "H 1.721 -1.494 0.780", "H -0.777 -4.176 -1.502", "H 1.457 2.570 0.771", "H -2.528 2.586 0.770", "H -0.177 1.698 -2.332", "H 1.405 0.490 1.620", "H 1.308 -0.578 2.749", "H -0.297 -0.445 -1.811"]}, "run_times": ["search by a learned potential (OrbMol-v2) plus a model of solvation, 2 runs (14 to 21 atoms): 110 to 1,186 s each on 16 vCPUs (AMD EPYC, Intel Xeon).", "convergence of saddles, with the descents to their ends, by B3LYP-D4 in C-PCM water, in PySCF, 4 runs (21 atoms): 442 to 822 s each on 8 vCPUs (AMD EPYC, Intel Xeon).", "relaxation of the lowest candidates by B3LYP-D4 in C-PCM water, in PySCF, 4 runs (14 to 21 atoms): 283 to 374 s each on 8 vCPUs (AMD EPYC, Intel Xeon).", "vibrations by B3LYP-D4 in C-PCM water, in PySCF, 6 runs (14 to 21 atoms): 184 to 797 s each on 16 vCPUs (AMD EPYC, Intel Xeon).", "def2-TZVPD single points in PySCF, in four functionals in SMD water, and in ωB97M-V also in C-PCM and a vacuum, 12 runs (2 to 21 atoms): 11 to 879 s each on 4 vCPUs (AMD EPYC, Intel Xeon).", "search by a learned potential (OrbMol-v2) plus a model of solvation, 4 runs (2 to 9 atoms): 11 to 398 s each on 4 vCPUs (AMD EPYC).", "relaxation of the lowest candidates by B3LYP-D4 in C-PCM water, in PySCF, 4 runs (2 to 9 atoms): 12 to 65 s each on 4 vCPUs (AMD EPYC, Intel Xeon).", "vibrations by B3LYP-D4 in C-PCM water, in PySCF, 4 runs (2 to 9 atoms): 7 to 62 s each on 4 vCPUs (AMD EPYC)."]}